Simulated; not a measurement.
{"formula": "MnSn2", "space_group": "I4/mcm", "property": "magnetic moments under pressure", "method": {"name": "r²SCAN, from cells of slightly less and more volume with the shape and atoms relaxed, at 0 K", "program": "dft", "known_error": "In our tests of r²SCAN on three strongly magnetic metals, the net moment's fall with pressure was within 12% of the measured one in two of them, but three times too small in YFe₂, and in 29 crystals whose d ln m/d ln V was 1 or more, another meta-GGA found no magnetic order in half, and typically differed by a factor of two in the rest."}, "notes": ["r²SCAN can give V, Cr or Mn moments that are too large, or that the real metal lacks, and may then make it far too soft. In one test, on ten metals in which a third or more of the atoms were of those elements and had at least 1 μB, three bulk moduli were 24 to 43% below the measured ones, and the rest within 18%.", "The values leave out spin–orbit coupling.", "The remaining notes are on the crystal's structure and ground state.", "A crystal with this formula and space group has been made, but this one began from another, predicted structure, and needn't have the same arrangement of atoms.", "r²SCAN puts grey tin, the reference for Sn, about 0.1 eV per atom too far below white tin, the metal (against the real difference in Mehl et al., arXiv:2010.07168). So a metal's formation energy can be about 0.1 eV too high for each Sn atom, as our fit to measured intermetallics also finds, with a wide scatter. That changes its energy above the hull only where elemental Sn is a competing phase.", "r²SCAN can give a metal moments that are too large, or that the real one lacks, and can choose the wrong order.", "r²SCAN's large moments on Mn made several metals' volumes over 5% too large in our tests."], "caution": "The crystal's structure or ground state is in some doubt; see the notes after the results.", "values": {"log_moment_slope_with_log_volume": 0.78, "hydrostatic_bulk_modulus_GPa": 56.0}, "structure": {"cell": {"a": 6.701, "c": 11.579}, "sites": [["Mn", "4a", 0, 0, 0.25], ["Mn", "4c", 0, 0, 0], ["Sn", "16l", 0.1612, 0.6612, 0.1311]], "relaxed_in": "r²SCAN", "starting_structure": "a calculated one from the Alexandria database"}, "ground_state": {"method": "r²SCAN", "program": "dft", "energy_above_hull_meV_per_atom": 62, "magnetic_order": "antiferromagnetic"}, "notes_on_the_results": {"notes": ["With 2% less and more volume (steps of 0.02 in ln V), and the shape and atoms relaxed, in the same magnetic order, the pressure changes by +1.17 and −1.07 GPa, which is a bulk modulus of 56.0 GPa. Each 1% of volume changes a by 0.33% and c by 0.34%.", "The integral of the spin density's size, which is 1.41 μB per atom, changes by −1.60% when squeezed and by +1.51% when stretched, so d ln m/d ln V is 0.78.", "The remaining notes are on the crystal's structure and ground state.", "Another structure of this formula, a measured one (COD 2207460) in space group I4/mcm too but with its atoms arranged differently, lies 12 meV per atom below the crystal.", "In its magnetic order, a distortion shifts atoms by up to 0.03 Å, which is averaged out in the structure that is given."]}, "run_times": {"this_property": ["r²SCAN relaxation in a fixed cell, 7 runs (12 atoms, 432 k-points, spin-polarised): from 33 s (2 steps) to 1.8 min (3 steps) on 16 vCPUs, summing to 6.2 min."]}}